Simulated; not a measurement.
{"formula": "TlCeAlS4", "space_group": "P2_1/m", "property": "orbital make-up of the electronic states", "method": {"name": "r²SCAN+rVV10, with Löwdin's projections of the states", "program": "our DFT code", "known_error": "In our tests on 61 crystals, our DFT code and VASP agreed within 0.05 eV on a centre and 1 point on a share nine times in ten, but another choice of orbitals often changes a share by 10 to 60% of itself, and typically moves a centre by 0.1 eV, or by 0.3 for an early metal's d and 0.7 for a metal's p."}, "notes": ["Our DFT code projects the states on free atoms' orbitals, made orthogonal by Löwdin's method, and our own script averages over energy, so counts and shares are approximate.", "A shell's centre is the mean energy of the middle 80% of its filled states, over all its element's atoms, and its marks are the means around their 10% and 90% points. Its count includes its share of the bonds, so a formally empty shell has one too.", "Energies are from the valence-band top, and states are counted down to −12 eV, or −17 for Tl 6s, Tl 6p, Ce 5d, Al 3p and S 3p. A shell may have gaps between its marks, so its centre is a mean and needn't be a level. Weight in a distant band can pull a mark far out, and the centre too.", "The shares of the highest filled and the lowest empty state are means over any states that are degenerate with them. Those within 0.3 eV can differ, since a flatter band nearby can outweigh that state.", "The rest of the states lies in shells that aren't named, such as most elements' outer s, or in no orbital, as between the atoms. Most metals' empty p shells aren't projected on, so their neighbours' counts and shares take in part of that weight.", "The d shell of Ce is wide enough to take in part of the neighbours' states, so its weight in the filled states can be too high.", "These states are calculated without spin–orbit coupling, which would split Ce 4f and Tl 6p.", "The remaining notes are on the crystal's structure and ground state.", "r²SCAN leaves the 4f electron of trivalent Ce at the Fermi level, which can make an insulator a metal. A partly filled 4f shell has several states in r²SCAN, and a calculation can end in one that is up to 0.1 eV per atom above the lowest.", "Without spin–orbit coupling, a narrow gap in r²SCAN+rVV10 of a compound of Sb, Te, Hg or Tl can be too wide as well as too narrow."], "caution": "The crystal's structure or ground state is in some doubt; see the notes after the results.", "values": {"filled_shells": {"Tl 6s": {"electrons_per_atom": 1.9, "centre_eV": -3.86, "lower_mark_eV": -5.5, "upper_mark_eV": -1.0}, "Tl 6p": {"electrons_per_atom": 0.8, "centre_eV": null, "lower_mark_eV": null, "upper_mark_eV": -1.3}, "Ce 5d": {"electrons_per_atom": 2.0, "centre_eV": null, "lower_mark_eV": null, "upper_mark_eV": -1.3}, "Ce 4f": {"electrons_per_atom": 1.0, "centre_eV": -1.16, "lower_mark_eV": -2.5, "upper_mark_eV": -0.5}, "Al 3p": {"electrons_per_atom": 1.6, "centre_eV": null, "lower_mark_eV": null, "upper_mark_eV": -2.0}, "S 3p": {"electrons_per_atom": 4.6, "centre_eV": -2.09, "lower_mark_eV": -4.3, "upper_mark_eV": -0.8}}, "shares_within_0.3_eV_of_the_valence_band_top_percent": {"S 3p": 84, "Ce 4f": 10, "Ce 5d": 2, "Tl 6p": 1, "the rest": 2}, "shares_within_0.3_eV_of_the_conduction_band_bottom_percent": {"Ce 4f": 96, "S 3p": 3, "Ce 5d": 1, "the rest": 1}, "shares_of_the_highest_filled_state_percent": {"S 3p": 93, "Ce 5d": 3, "Ce 4f": 1, "the rest": 2}, "shares_of_the_lowest_empty_state_percent": {"Ce 4f": 99}}, "structure": {"cell": {"a": 6.506, "b": 6.466, "c": 8.646, "beta": 108.77}, "sites": [["Tl", "2e", 0.2364, 0.25, 0.4387], ["Ce", "2e", 0.2658, 0.25, 0.9438], ["Al", "2e", 0.7212, 0.25, 0.8195], ["S", "2e", 0.9245, 0.25, 0.6581], ["S", "2e", 0.9396, 0.25, 0.0797], ["S", "4f", 0.4851, 0.5096, 0.7889]], "relaxed_in": "r²SCAN+rVV10", "starting_structure": "a calculated one from the Alexandria database"}, "ground_state": {"method": "r²SCAN+rVV10", "program": "our DFT code", "energy_above_hull_meV_per_atom": 82, "magnetic_order": "none"}, "notes_on_the_results": {"notes": ["Part of Tl 6p lies far down, among the s bands, which pull its lower mark down to −12.2 eV, and can pull its centre too, which comes out at −4.14 eV, so neither is given as a value.", "Part of Ce 5d lies far down, among the s bands, which pull its lower mark down to −12.0 eV, and can pull its centre too, which comes out at −3.67 eV, so neither is given as a value.", "Part of Al 3p lies far down, among the s bands, which pull its lower mark down to −12.1 eV, and can pull its centre too, which comes out at −6.42 eV, so neither is given as a value.", "The remaining notes are on the crystal's structure and ground state.", "Its Ce comes out tetravalent, with no moment, which is doubtful in a compound without N, O, F or Cl: in our tests Ce was trivalent in all 30 such compounds that had a gap and a measured structure, though most of their formulas ask for that. So the real crystal, if it exists, may have moments on Ce, and then a narrower gap or none, whatever the method's usual error."]}, "run_times": {"this_property": ["Our DFT code, r²SCAN+rVV10 single point with density of states (14 atoms, 100 k-points, 567-point k-mesh for the density of states): 52 s on 16 vCPUs (Intel Xeon)."]}}